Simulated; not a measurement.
{"formula": "CsFeI4", "space_group": "P2_1/c", "property": "altermagnetism and spin splitting", "method": {"name": "r²SCAN+U+rVV10 (U = 2.5 eV on Fe)", "program": "dft", "known_error": "Its classing of a given order agreed with a second analysis for all 137 antiferromagnets in our tests, so it is as sure as the calculated order and structure."}, "notes": ["These values belong to the calculated collinear order, which may well not be the real one, and another order would have others.", "The values leave out spin–orbit coupling.", "The remaining notes are on the crystal's structure and ground state.", "In our tests on five chlorides and bromides, the gap in r²SCAN with a U was up to 1.5 eV too narrow.", "With spin–orbit coupling a gap in r²SCAN+U+rVV10 is usually too narrow, so it needn't be nearer the real one than the gap without.", "r²SCAN+U+rVV10 can choose the wrong magnetic order, or give one to a crystal that really has none."], "caution": "The crystal's structure or ground state is in some doubt; see the notes after the results.", "values": {"is_altermagnet": false, "largest_spin_moment_within_a_sphere_μB": 3.82, "best_other_order_less_best_altermagnet_meV_per_magnetic_atom": -7.8}, "structure": {"cell": {"a": 7.199, "b": 18.266, "c": 8.231, "beta": 107.06}, "sites": [["Cs", "4e", 0.1835, 0.1333, 0.2973], ["Fe", "4e", 0.1887, 0.6271, 0.795], ["I", "4e", 0.1795, 0.1521, 0.7979], ["I", "4e", 0.274, 0.5526, 0.0719], ["I", "4e", 0.2748, 0.5518, 0.5662], ["I", "4e", 0.3651, 0.7494, 0.8477]], "relaxed_in": "r²SCAN+U+rVV10 (U = 2.5 eV on Fe)", "starting_structure": "a measured one from the Crystallography Open Database"}, "ground_state": {"method": "r²SCAN+U+rVV10", "program": "dft", "energy_above_hull_meV_per_atom": 24, "magnetic_order": "antiferromagnetic"}, "notes_on_the_results": {"notes": ["In the calculated order, spins are opposed in half of the Fe–Fe pairs at 6.09 Å and in none at 6.64 Å. The real crystal's pattern can be another.", "It isn't an altermagnet, since a translation takes one spin's atoms to the other's, which makes the two spins' bands the same at every k-point. Of the orders that were searched, the best altermagnet lies 7.8 meV per Fe higher. That compares the best order of each sort on the structure and k-points of the search's rougher runs, and so leaves out what each gains by relaxing.", "The remaining notes are on the crystal's structure and ground state.", "A non-collinear magnetic order, of which none was calculated, is likely to be lower.", "In its magnetic order, a distortion shifts atoms by up to 0.01 Å, which is averaged out in the structure that is given.", "The ground state's band edges weren't searched for again with spin–orbit coupling, so its gap with that may be too wide."]}}